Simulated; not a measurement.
{"title": "Ligand exchange on a hydrogen-ended face, on Si(100)-(2×1), with one H on each dimer atom: MoCl₅ binds at Si–H and loses Cl as HCl", "sort": "ligand exchange on a hydrogen-ended face", "process": "Steps of this sort occur in a precursor's half-cycle of atomic layer deposition. These molecules and this surface are one of many combinations that were calculated for comparison, and need not be a working process.", "equation": "Si–H* + MoCl₅ → Si–MoCl₄* + HCl", "notation": "A star marks what is bound to the surface.", "surface": "Si(100)-(2×1), with one H on each dimer atom", "molecules": ["MoCl₅, molybdenum pentachloride", "HCl, hydrogen chloride"], "series": [{"series": "on several surfaces: MoCl₅ binds at X–H and loses Cl as HCl", "what_changes": "the surface", "here": "Si(100)-(2×1), with one H on each dimer atom"}, {"series": "on Si(100)-(2×1), with one H on each dimer atom: MCl₅ binds at Si–H and loses Cl as HCl", "what_changes": "the central atom M", "here": "Mo"}, {"series": "on Si(100)-(2×1), with one H on each dimer atom: a precursor of Mo binds at Si–H and loses Cl as HCl", "what_changes": "the rest of the precursor", "here": "MoCl₅"}], "method": {"slab": "The slab was cut from the bulk crystal, with 7 atomic layers and an H-capped back. The lowest 2 layers and their H are held. The cell has r²SCAN+rVV10's own lattice constants. This is the flat monohydride, whereas a wafer that was last cleaned in HF is rougher and richer in H. For this record DFT relaxed all but the 32 held atoms of the slab's 80 (Si₅₆H₂₄), in a periodic cell of 10.87 by 10.87 Å at 90° (1.18 nm²) that is 27.5 Å high.", "dft": "Plane-wave PAW DFT in our DFT code, with a cutoff of 510 eV (around which the plane waves fade out), a 2×2 mesh of k-points shifted from Γ by 0.5 and 0.5 of a step, Gaussian smearing of 0.01 eV and a dipole correction. Each gas is one molecule in a box, at the same cutoff. Structures were converged on r²SCAN+rVV10's own forces, to 0.03 eV/Å unless a doubt says otherwise, by our optimiser, in which a learned potential only chooses the next point. Each energy is then a single point with a search for lower electronic states, magnetic ones included. The values in HSE06-D3(BJ), rev-vdW-DF2 and RPBE are such single points on r²SCAN+rVV10's structures, and not those methods' own minima or saddles. RPBE has no dispersion term, so can put a state that dispersion binds, as it does a large adsorbed molecule, far too high.", "search": "Paths were searched with the potential PET-MAD (PET-MAD-S 1.6, learned from r²SCAN without spin), with D3(BJ) added. From 2 choices of reacting atoms it relaxed 201 poses with the bonds half made, tried to climb from 13 of them to saddles, and drove the bonds from 20 other starts, and found 29 paths, repeats included. A second learned potential made 129 further searches for saddles and relaxed 200 poses of the adsorbed gas. 4 of the lowest paths were then tried in DFT. The record gives one that runs downhill from the gas if there is one, and otherwise the lowest, preferring those without side reactions. Each saddle has a negative curvature in DFT, and was followed down on both sides. A lower path, or another reaction altogether, may exist. Any barrier between the gas and the path's start wasn't searched for in DFT.", "clusters": "A value “on a cluster” is the slab's in HSE06-D3(BJ), plus the named method's less HSE06-D3(BJ)'s on H10Cl5MoSi4, which is cut from each structure around the reacting atoms, with H on its 8 cut bonds. A gas is its own cluster. Those runs are our DFT code's, all-electron and scalar-relativistic, with the functionals in x2c-TZVPPall with added diffuse functions, and with no counterpoise correction. CCSD(T) is on restricted Hartree–Fock orbitals, with a frozen core and frozen natural orbitals, in x2c-TZVPPall, and MP2 adds the step to x2c-QZVPPall with diffuse functions, without extrapolating. Whatever the cluster leaves out, such as most of a molecule's binding by dispersion, stays the hybrid's. As a test of the cut, the change from r²SCAN+rVV10 to HSE06-D3(BJ) in the reaction energy differs by 0.21 eV between cluster and slab, or 79% of that value.", "zero_point_terms": "They are harmonic, from the vibrations of 12 atoms at and around the reacting bonds, with all the others held. Each is for r²SCAN+rVV10's own states, and needn't suit a method whose value is between others.", "warnings": "The optimiser's points go through the program's interface for dynamics, which can warn of a trajectory's energy whenever the search jumps to an unrelated structure. A real change of electronic state at a given structure shows against its single point, and is then listed as a doubt."}, "known_errors": ["This sort of step hasn't been checked against measurements. Where 17 of our saddles' energies from the gas were set against experiments, mostly for small molecules on silicon and metals, r²SCAN+rVV10 was off by 0.38 eV on average (70% of their mean size), and too low in 16. On the same structures the error was 0.30 eV (55%) in rev-vdW-DF2, 0.28 eV (51%) in RPBE.", "In 97 random steps of this kind, searched with one potential, a second search with twice the tries found a path more than 0.1 eV lower, or one with no barrier, in 16, where barriers averaged 0.9 eV. Three slower ones hadn't ended, and neither search can find a mechanism that wasn't among its routes.", "On our structures, mostly of non-metals, VASP's single points repeated 133 of r²SCAN+rVV10's barriers to 0.008 eV on average (1% of their mean size), and 159 reaction energies to 0.012 eV (1%). A finer k-mesh moved such values by under 0.01 eV on average (under 1%), and by 0.17 eV at most.", "Energies are electronic ones, extrapolated to no smearing, with no zero-point, thermal or entropy terms and no spin–orbit coupling. They hold for this slab and coverage, and the slab's size wasn't varied for this case."], "reacting_bonds": {"site_and_mechanism": "at a SiH bonded to three Si, with that group's own hydrogen", "bonds_to_form": ["H79–Cl82", "Mo81–Si55"], "bonds_to_break": ["Si55–H79"], "bonds_free_to_break_or_stay": ["Mo81–Cl82"]}, "outcome": "One saddle was found on the path.", "values": [{"quantity": "barrier", "definition": "The energy of the saddle less that of the path's start.", "eV": {"r²SCAN+rVV10": 0.74, "CCSD(T) on a cluster": null, "HSE06-D3(BJ)": 0.63, "rev-vdW-DF2": 0.73, "RPBE": 0.95, "ωB97M-V on a cluster": null}, "agreement": "The slab's 3 methods with dispersion span 0.11 eV, or 15% of r²SCAN+rVV10's value.", "zero_point_term_to_add_eV": {"r²SCAN+rVV10": -0.07}}, {"quantity": "saddle's energy from the gas", "definition": "The energy of the saddle less that of the reactants apart. It's negative where the saddle lies below the gas's level.", "eV": {"r²SCAN+rVV10": 0.02, "CCSD(T) on a cluster": null, "HSE06-D3(BJ)": -0.33, "rev-vdW-DF2": 0.03, "RPBE": 1.5, "ωB97M-V on a cluster": null}, "agreement": "The slab's 3 methods with dispersion lie on both sides of zero, and span 0.36 eV.", "zero_point_term_to_add_eV": {"r²SCAN+rVV10": -0.07}}, {"quantity": "reverse barrier", "definition": "The energy of the saddle less that of the path's end.", "eV": {"r²SCAN+rVV10": 0.48, "CCSD(T) on a cluster": null, "HSE06-D3(BJ)": 0.66, "rev-vdW-DF2": 0.44, "RPBE": 0.62, "ωB97M-V on a cluster": null}, "agreement": "The slab's 3 methods with dispersion span 0.22 eV, or 46% of r²SCAN+rVV10's value.", "zero_point_term_to_add_eV": {"r²SCAN+rVV10": -0.07}}, {"quantity": "largest rise", "definition": "Each method's own largest rise from one state to a later one, between the reactants and the products, among the states that it calculated. In r²SCAN+rVV10 it's from the path's start to the saddle.", "eV": {"r²SCAN+rVV10": 0.74, "CCSD(T) on a cluster": null, "HSE06-D3(BJ)": 0.63, "rev-vdW-DF2": 0.73, "RPBE": 1.5, "ωB97M-V on a cluster": null}, "agreement": "The slab's 3 methods with dispersion span 0.11 eV, or 15% of r²SCAN+rVV10's value.", "zero_point_term_to_add_eV": {"r²SCAN+rVV10": -0.07}}, {"quantity": "adsorption energy", "definition": "The energy of the path's start less that of the reactants apart. It's negative where the gas binds, before it reacts. Only places near the reacting sites were searched.", "eV": {"r²SCAN+rVV10": -0.72, "CCSD(T) on a cluster": -0.89, "HSE06-D3(BJ)": -0.96, "rev-vdW-DF2": -0.71, "RPBE": 0.55, "ωB97M-V on a cluster": -0.86}, "agreement": "The slab's 3 methods with dispersion agree on the sign, and span 0.25 eV, or 35% of r²SCAN+rVV10's value. RPBE, without dispersion, has the opposite sign to r²SCAN+rVV10.", "zero_point_term_to_add_eV": {"r²SCAN+rVV10": 0.01}}, {"quantity": "reaction energy", "definition": "The energy of the products apart less that of the reactants apart. It's negative where the step releases energy. The surface after was relaxed from this path's end, and may not be in its lowest form.", "eV": {"r²SCAN+rVV10": -0.27, "CCSD(T) on a cluster": null, "HSE06-D3(BJ)": -0.72, "rev-vdW-DF2": -0.27, "RPBE": 0.67, "ωB97M-V on a cluster": -0.72}, "agreement": "The slab's 3 methods with dispersion agree on the sign, and span 0.45 eV, or 167% of r²SCAN+rVV10's value. RPBE, without dispersion, has the opposite sign to r²SCAN+rVV10.", "zero_point_term_to_add_eV": {"r²SCAN+rVV10": -0.04}}, {"quantity": "reaction energy before anything leaves", "definition": "The energy of the path's end less that of the reactants apart.", "eV": {"r²SCAN+rVV10": -0.46, "CCSD(T) on a cluster": -0.97, "HSE06-D3(BJ)": -0.99, "rev-vdW-DF2": -0.42, "RPBE": 0.88, "ωB97M-V on a cluster": -0.98}, "agreement": "The slab's 3 methods with dispersion agree on the sign, and span 0.57 eV, or 124% of r²SCAN+rVV10's value. RPBE, without dispersion, has the opposite sign to r²SCAN+rVV10.", "zero_point_term_to_add_eV": {"r²SCAN+rVV10": 0.0}}, {"quantity": "desorption energy of what leaves", "definition": "The energy of the products apart less that of the path's end. It includes the surface's relaxation afterwards, and no barrier to it was searched for.", "eV": {"r²SCAN+rVV10": 0.2, "CCSD(T) on a cluster": null, "HSE06-D3(BJ)": 0.27, "rev-vdW-DF2": 0.15, "RPBE": -0.22, "ωB97M-V on a cluster": 0.26}, "agreement": "The slab's 3 methods with dispersion agree on the sign, and span 0.12 eV, or 60% of r²SCAN+rVV10's value. RPBE, without dispersion, has the opposite sign to r²SCAN+rVV10.", "zero_point_term_to_add_eV": {"r²SCAN+rVV10": -0.04}}], "rate_constants": {"about": "log₁₀ of rates in s⁻¹ over one saddle at one site, by harmonic transition-state theory. Each takes its method's energies, and r²SCAN+rVV10's quantum vibrations of the atoms that the zero-point terms cover, with those under 50 cm⁻¹ raised to that. The spread is that of the methods with dispersion. It isn't the whole error, since tunnelling, other paths, anharmonic motion and the other atoms' entropy are left out. None is given where a barrier is too low for the theory, or from a molecule that the method binds by under 3kT. They haven't been checked against measurements, and aren't rates of growth or etching.", "tables": [{"of": "From the gas over the saddle. It's for a free site and an ideal gas at 1 Torr, and holds while adsorbed molecules mostly desorb again. None is given where they would mostly fill the site.", "rates": [{"celsius": 100, "log10_per_second": {"r²SCAN+rVV10": -0.2, "HSE06-D3(BJ)": 4.5, "rev-vdW-DF2": -0.3, "RPBE": -20.2}, "spread_in_decades": 4.8}, {"celsius": 200, "log10_per_second": {"r²SCAN+rVV10": -0.1, "HSE06-D3(BJ)": 3.6, "rev-vdW-DF2": -0.2, "RPBE": -15.9}, "spread_in_decades": 3.8}, {"celsius": 300, "log10_per_second": {"r²SCAN+rVV10": -0.1, "HSE06-D3(BJ)": 3.0, "rev-vdW-DF2": -0.1, "RPBE": -13.1}, "spread_in_decades": 3.1}, {"celsius": 400, "log10_per_second": {"r²SCAN+rVV10": 0.0, "HSE06-D3(BJ)": 2.7, "rev-vdW-DF2": 0.0, "RPBE": -11.1}, "spread_in_decades": 2.7}]}, {"of": "From the path's start over the saddle. The molecule can desorb instead, so this doesn't rank gases by how readily they react.", "rates": [{"celsius": 100, "log10_per_second": {"r²SCAN+rVV10": 3.4, "HSE06-D3(BJ)": 4.9, "rev-vdW-DF2": 3.6, "RPBE": null}, "spread_in_decades": 1.5}, {"celsius": 200, "log10_per_second": {"r²SCAN+rVV10": 5.4, "HSE06-D3(BJ)": 6.6, "rev-vdW-DF2": 5.5, "RPBE": null}, "spread_in_decades": 1.2}, {"celsius": 300, "log10_per_second": {"r²SCAN+rVV10": 6.7, "HSE06-D3(BJ)": 7.6, "rev-vdW-DF2": 6.7, "RPBE": null}, "spread_in_decades": 0.9}, {"celsius": 400, "log10_per_second": {"r²SCAN+rVV10": 7.6, "HSE06-D3(BJ)": 8.4, "rev-vdW-DF2": 7.6, "RPBE": null}, "spread_in_decades": 0.8}]}, {"of": "Backwards from the path's end over the saddle. The molecule can desorb instead, so this doesn't rank gases by how readily they react.", "rates": [{"celsius": 100, "log10_per_second": {"r²SCAN+rVV10": 6.1, "HSE06-D3(BJ)": 3.7, "rev-vdW-DF2": 6.7, "RPBE": null}, "spread_in_decades": 3.0}, {"celsius": 200, "log10_per_second": {"r²SCAN+rVV10": 7.3, "HSE06-D3(BJ)": 5.4, "rev-vdW-DF2": null, "RPBE": null}}, {"celsius": 300, "log10_per_second": {"r²SCAN+rVV10": 8.0, "HSE06-D3(BJ)": 6.5, "rev-vdW-DF2": null, "RPBE": null}}, {"celsius": 400, "log10_per_second": {"r²SCAN+rVV10": null, "HSE06-D3(BJ)": 7.2, "rev-vdW-DF2": null, "RPBE": null}}]}]}, "notes": ["A separate search over sites and conformers found no product of this equation alone that lies more than 0.05 eV below this path's.", "CCSD(T) on a cluster gave no energy for the saddle and the surface after the step. The program warned that its cluster's electronic state or energy is doubtful.", "HSE06-D3(BJ)'s values, and those on a cluster that build on them, are less sure, since the program warned of the saddle (dispersion reference change).", "ωB97M-V on a cluster gave no energy for the saddle. The program warned that its cluster's electronic state or energy is doubtful."], "states": {"about": "All of these are r²SCAN+rVV10's, unless a key names another method. An atom's number is its place in the cell, and a bonded neighbour is any atom within about 1.3 times the sum of the covalent radii, which at a saddle can be a mere contact. Energies count from the surface before the step, with any arriving gas far away. An imaginary wavenumber is from DFT's curvature along a direction that the optimiser's model gave, so its size is a lower limit. Stiff vibrations are the harmonic ones above 1300 cm⁻¹, of the atoms around the reacting bonds alone. Bader's charges are left out where their basins were doubtful, and on a slab with covalent bonds between like atoms, where their signs can mislead. Löwdin's are on another scale, and are too positive by the electrons that their orbitals miss, as their mean shows. Atoms' moments are Hirshfeld's. A slab's gap and edges are those of the whole thin slab at its k-points, surface states and underside included, so they aren't the material's own. Those points omit Γ, so they can overstate even the slab's gap, and serve only to compare states. Where a molecule has no bound empty level, its LUMO is a state of its box. The dipole is the whole cell's, and is positive where its positive end is on top.", "in_order": [{"state": "the surface before the step", "is": "a minimum", "lengths_Å": {"Si55–H79": 1.49}, "stiff_vibrations_per_cm": [2155, 2161], "bonded_neighbours_Å": {"Si55": "H79 1.49, Si42 2.36, Si47 2.36, Si54 2.41", "H79": "Si55 1.49"}, "loewdin_charges_e": {"Si55": 0.15, "H79": -0.04, "mean of all atoms": 0.04}, "gap_eV": {"r²SCAN+rVV10": 1.69, "HSE06-D3(BJ)": 2.12}, "band_edges_from_the_vacuum_eV": {"r²SCAN+rVV10": {"highest_filled": -5.24, "lowest_empty": -3.56}, "HSE06-D3(BJ)": {"highest_filled": -5.49, "lowest_empty": -3.37}}, "dipole_e_Å": 0.04}, {"state": "the arriving gas", "is": "a molecule of MoCl₅", "lengths_Å": {"Mo81–Cl82": 2.24}, "bonded_neighbours_Å": {"Mo81": "Cl86 2.22, Cl85 2.23, Cl82 2.24, Cl84 2.31, Cl83 2.31", "Cl82": "Mo81 2.24"}, "loewdin_charges_e": {"Mo81": 1.19, "Cl82": -0.16, "mean of all atoms": 0.04}, "moments_muB": {"molecule": 1.0, "Mo81": 0.79}, "homo_lumo_gap_eV": {"r²SCAN+rVV10": 0.49, "HSE06-D3(BJ)": 1.65}}, {"state": "the path's start", "is": "a minimum", "energy_eV": -0.72, "lengths_Å": {"H79–Cl82": 2.84, "Mo81–Si55": 3.4, "Si55–H79": 1.52, "Mo81–Cl82": 2.32}, "stiff_vibrations_per_cm": [2040, 2175], "bonded_neighbours_Å": {"Si55": "H79 1.52, Si42 2.34, Si47 2.34, Si54 2.39", "H79": "Si55 1.52, Mo81 1.94", "Mo81": "H79 1.94, Cl86 2.24, Cl84 2.28, Cl83 2.29, Cl82 2.32, Cl85 2.35", "Cl82": "Mo81 2.32"}, "loewdin_charges_e": {"Si55": 0.25, "H79": -0.15, "Mo81": 1.15, "Cl82": -0.28, "mean of all atoms": 0.04}, "moments_muB": {"cell": 1.0, "Mo81": 0.88}, "gap_eV": {"r²SCAN+rVV10": 0.03, "HSE06-D3(BJ)": 0.36}, "dipole_e_Å": -0.45, "other_bonds_since_the_reactants": "H79–Mo81 formed"}, {"state": "the saddle", "is": "a saddle", "energy_eV": 0.02, "lengths_Å": {"H79–Cl82": 1.58, "Mo81–Si55": 2.86, "Si55–H79": 1.83, "Mo81–Cl82": 2.63}, "angles_deg": {"Si55–H79–Cl82": 167, "Mo81–Cl82–H79": 48, "H79–Si55–Mo81": 43, "Cl82–Mo81–Si55": 76}, "imaginary_wavenumber_per_cm": 467, "stiff_vibrations_per_cm": [2192], "bonded_neighbours_Å": {"Si55": "H79 1.83, Si42 2.35, Si47 2.38, Si54 2.41, Mo81 2.86", "H79": "Cl82 1.58, Si55 1.83, Mo81 1.97", "Mo81": "H79 1.97, Cl86 2.23, Cl85 2.27, Cl84 2.29, Cl83 2.31, Cl82 2.63, Si55 2.86", "Cl82": "H79 1.58, Mo81 2.63"}, "loewdin_charges_e": {"Si55": 0.06, "H79": 0.09, "Mo81": 1.06, "Cl82": -0.26, "mean of all atoms": 0.04}, "moments_muB": {"cell": 1.0, "Mo81": 0.93}, "gap_eV": {"r²SCAN+rVV10": 0.29, "HSE06-D3(BJ)": 0.68}, "dipole_e_Å": -0.31}, {"state": "the path's end", "is": "a minimum", "energy_eV": -0.46, "lengths_Å": {"H79–Cl82": 1.29, "Mo81–Si55": 2.56, "Si55–H79": 4.25, "Mo81–Cl82": 4.04}, "stiff_vibrations_per_cm": [2195, 2741], "bonded_neighbours_Å": {"Si55": "Si42 2.35, Si47 2.41, Si54 2.41, Mo81 2.56", "H79": "Cl82 1.29", "Mo81": "Cl85 2.21, Cl84 2.29, Cl83 2.30, Cl86 2.30, Si55 2.56", "Cl82": "H79 1.29"}, "loewdin_charges_e": {"Si55": 0.02, "H79": 0.25, "Mo81": 1.0, "Cl82": -0.21, "mean of all atoms": 0.04}, "moments_muB": {"cell": 1.0, "Mo81": 0.89}, "gap_eV": {"r²SCAN+rVV10": 0.41, "HSE06-D3(BJ)": 1.03}, "dipole_e_Å": -0.27}, {"state": "the surface after the step", "is": "a minimum", "lengths_Å": {"Mo81–Si55": 2.5}, "stiff_vibrations_per_cm": [2181], "bonded_neighbours_Å": {"Si55": "Si42 2.35, Si47 2.40, Si54 2.41, Mo81 2.50", "Mo81": "Cl85 2.24, Cl86 2.25, Cl84 2.31, Cl83 2.32, Si55 2.50"}, "loewdin_charges_e": {"Si55": 0.0, "Mo81": 1.0, "mean of all atoms": 0.04}, "moments_muB": {"cell": 1.0, "Mo81": 0.87}, "gap_eV": {"r²SCAN+rVV10": 0.22, "HSE06-D3(BJ)": 0.76}, "band_edges_from_the_vacuum_eV": {"r²SCAN+rVV10": {"highest_filled": -5.67, "lowest_empty": -5.44}, "HSE06-D3(BJ)": {"highest_filled": -5.89, "lowest_empty": -5.13}}, "dipole_e_Å": -0.24}, {"state": "the leaving gas", "is": "a molecule of HCl", "lengths_Å": {"H79–Cl82": 1.28}, "stiff_vibrations_per_cm": [2972], "bonded_neighbours_Å": {"H79": "Cl82 1.28", "Cl82": "H79 1.28"}, "loewdin_charges_e": {"H79": 0.28, "Cl82": -0.19, "mean of all atoms": 0.05}, "homo_lumo_gap_eV": {"r²SCAN+rVV10": 7.77, "HSE06-D3(BJ)": 8.29}}]}, "structures": {"about": "Positions in Å of the reacting groups and the atoms that hold them, with the vacuum along +z. The slab is periodic in its plane, so two bonded atoms may be printed a cell apart. The minima and saddles are r²SCAN+rVV10's.", "the path's start": "Si42 6.84 9.41 13.70; Si47 9.60 12.19 13.75; Si54 10.41 8.61 14.92; Si55 8.71 10.29 14.80; H79 8.28 10.45 16.26; Mo81 7.87 11.37 17.92; Cl82 7.76 9.21 18.76; Cl83 5.83 11.08 16.91; Cl84 10.14 11.22 17.97; Cl85 8.09 13.44 16.83; Cl86 7.24 12.32 19.85", "the saddle": "Si42 6.87 9.42 13.72; Si47 9.60 12.18 13.80; Si54 10.44 8.59 14.92; Si55 8.72 10.26 14.90; H79 8.33 9.61 16.56; Mo81 8.12 11.33 17.49; Cl82 8.00 8.72 17.83; Cl83 6.07 11.19 16.43; Cl84 10.40 11.10 17.53; Cl85 8.22 13.57 17.14; Cl86 7.52 11.27 19.64", "the path's end": "Si42 6.87 9.43 13.72; Si47 9.60 12.17 13.79; Si54 10.41 8.61 14.95; Si55 8.67 10.29 14.97; H79 8.10 8.72 18.87; Mo81 8.18 11.55 17.15; Cl82 8.27 7.64 18.18; Cl83 6.03 11.05 16.53; Cl84 10.35 10.94 17.55; Cl85 8.24 13.75 16.92; Cl86 7.64 10.91 19.29"}, "run_times": ["search for the step's paths with the learned potential PET-MAD and D3(BJ) (86 atoms): 2,338 s on 16 vCPUs (AMD EPYC).", "first guesses at the step's saddles with the learned potential PET-MAD and D3(BJ) (86 atoms): 219 s on 16 vCPUs (AMD EPYC).", "searches for saddles and their ends with a learned potential, and not DFT, 3 runs (86 atoms): 7 to 132 s each on one shared H100.", "turning groups about their bonds, with no energies: 2 s on 4 vCPUs (AMD EPYC).", "relaxations with a learned potential, and not DFT, 2 runs (84 to 86 atoms): 9 to 22 s each on one shared H100.", "checks of the proposed structures with the learned potential PET-MAD and D3(BJ), 2 runs (86 atoms): 23 to 99 s each on 8 vCPUs (AMD EPYC).", "r²SCAN+rVV10 relaxation in our DFT code, with the learned potential PET-MAD choosing the steps, 8 runs (80 to 86 atoms): 26 to 623 s each on 16 vCPUs (AMD EPYC).", "r²SCAN+rVV10 single point in our DFT code, with a search for lower electronic states, 11 runs (80 to 86 atoms): 51 to 482 s each on 16 vCPUs (AMD EPYC, Intel Xeon).", "r²SCAN+rVV10 relaxation of a molecule in our DFT code, with the learned potential PET-MAD choosing the steps, 2 runs (2 to 6 atoms): 18 to 71 s each on 8 vCPUs (AMD EPYC).", "r²SCAN+rVV10 single point of a molecule in our DFT code, with a search for lower electronic states, 2 runs (2 to 6 atoms): 25 to 48 s each on 8 vCPUs (AMD EPYC).", "r²SCAN+rVV10 search for saddles and their ends in our DFT code, with the learned potential PET-MAD choosing the steps (86 atoms): 4,500 s on 16 vCPUs (AMD EPYC).", "search for the lowest product with the learned potential PET-MAD and D3(BJ) (86 atoms): 208 s on 16 vCPUs (AMD EPYC).", "rev-vdW-DF2 single point of a molecule in our DFT code, with a search for lower electronic states, 2 runs (2 to 6 atoms): 21 to 30 s each on 8 vCPUs (AMD EPYC).", "RPBE single point of a molecule in our DFT code, with a search for lower electronic states, 2 runs (2 to 6 atoms): 11 to 20 s each on 8 vCPUs (AMD EPYC).", "HSE06-D3(BJ) single point of a molecule in our DFT code, with a search for lower electronic states (6 atoms): 13 s on one H200.", "HSE06-D3(BJ) single point of a molecule in our DFT code, with a search for lower electronic states (2 atoms): 21 s on 8 vCPUs (AMD EPYC).", "rev-vdW-DF2 single point in our DFT code, with a search for lower electronic states (80 atoms): 31 s on 16 vCPUs (AMD EPYC).", "RPBE single point in our DFT code, with a search for lower electronic states (80 atoms): 25 s on 16 vCPUs (AMD EPYC).", "HSE06-D3(BJ) single point in our DFT code, with a search for lower electronic states (80 atoms): 15 s on one H200.", "rev-vdW-DF2 single points on 4 structures in our DFT code, with a search for lower electronic states (86 atoms): 457 s on 16 vCPUs (AMD EPYC).", "RPBE single points on 4 structures in our DFT code, with a search for lower electronic states (86 atoms): 329 s on 16 vCPUs (AMD EPYC).", "HSE06-D3(BJ) single points on 4 structures in our DFT code, with a search for lower electronic states (86 atoms): 97 s on one H200.", "r²SCAN+rVV10 force constants by finite differences in our DFT code, 5 runs (80 to 86 atoms): 186 to 1,555 s each on 16 vCPUs (AMD EPYC, Intel Xeon).", "r²SCAN+rVV10 force constants by finite differences in our DFT code, 2 runs (2 to 6 atoms): 39 to 450 s each on 8 vCPUs (AMD EPYC, Intel Xeon).", "single points of a molecule or a capped cluster in HSE06-D3(BJ), ωB97M-V, r²SCAN+rVV10, in a triple-zeta basis, in our DFT code, 7 runs (2 to 20 atoms): 7 to 261 s each on 8 vCPUs (AMD EPYC).", "CCSD(T) of a molecule or a capped cluster in a triple-zeta basis, with MP2 in a quadruple-zeta one, in our DFT code, 2 runs (2 to 14 atoms): 8 to 36 s each on 8 vCPUs (AMD EPYC).", "CCSD(T) of a molecule or a capped cluster in a triple-zeta basis, with MP2 in a quadruple-zeta one, in our DFT code (6 atoms): 503 s on 16 vCPUs (AMD EPYC).", "CCSD(T) of a molecule or a capped cluster in a triple-zeta basis, with MP2 in a quadruple-zeta one, in our DFT code, 4 runs (18 to 20 atoms): 2,413 to 4,812 s each on 32 vCPUs (AMD EPYC)."]}